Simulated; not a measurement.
{"formula": "Ti2Sn3O10", "space_group": "Cmm2", "property": "phonon spectrum", "method": {"name": "harmonic phonons by finite displacements in r²SCAN", "program": "The DFT code for the forces and phonopy 4.13 for the dynamical matrices, with our own scripts for the force constants, their interpolation and the sums", "known_error": "In our tests of r²SCAN on insulators without moments, the highest optical frequency at Γ, without any longitudinal shift, was typically 1.3% from the measured one (91 crystals) and the entropy at 298 K 1.2% (62), with nine in ten within about 6 and 4%, but one soft polar mode was 30% too low. Those tests had phonopy's usual interpolation, and not this one, which hasn't been tested against measurement. It's least sure for the softest sound waves, which it can make too stiff or too soft, and so for the displacements, above all in layers, chains or molecules."}, "notes": ["The force constants are from frozen waves at 6 distinct wavevectors, on a superlattice that is at least 9 Å across.", "The LO–TO splitting is from Born charges and ε∞ found by perturbation theory with r²SCAN.", "The optical frequencies at Γ are without the shift of the longitudinal modes.", "The sums over the modes are given whether or not the crystal survives to each temperature, and leave out anharmonicity and thermal expansion.", "An instability between the calculated wavevectors could be missed, as could a weak one to a uniform strain.", "The Debye temperature is that of a Debye spectrum with the same mean frequency, and can lie far from the usual one, which rests on the sound waves.", "Wavevectors q are in the reciprocal axes of the conventional cell.", "The values leave out spin–orbit coupling.", "The remaining notes are on the crystal's structure and ground state.", "The gap in r²SCAN is typically 20 to 30% too narrow, by our tests."], "caution": "Some of these results are doubtful; see the notes after them.", "structure": {"cell": {"a": 6.634, "b": 6.643, "c": 15.552}, "sites": [["Ti", "2a", 0, 0, 0], ["Ti", "2a", 0, 0, 0.1942], ["Ti", "2a", 0, 0, 0.5923], ["Ti", "2b", 0, 0.5, 0.4989], ["Sn", "2a", 0, 0, 0.3975], ["Sn", "2a", 0, 0, 0.7962], ["Sn", "2b", 0, 0.5, 0.0977], ["Sn", "2b", 0, 0.5, 0.2973], ["Sn", "2b", 0, 0.5, 0.692], ["Sn", "2b", 0, 0.5, 0.8984], ["O", "4d", 0.297, 0, 0.1965], ["O", "4d", 0.2971, 0, 0.9987], ["O", "4d", 0.3008, 0, 0.5899], ["O", "4d", 0.3058, 0, 0.7954], ["O", "4d", 0.3085, 0, 0.4012], ["O", "4e", 0, 0.1869, 0.0973], ["O", "4e", 0, 0.1912, 0.2928], ["O", "4e", 0, 0.191, 0.6906], ["O", "4e", 0, 0.1909, 0.9018], ["O", "4e", 0, 0.1989, 0.5008]], "relaxed_in": "r²SCAN", "starting_structure": "a calculated one from the Materials Project"}, "values": {"has_imaginary_modes": null, "highest_frequency_cm-1": 789, "optical_frequencies_at_gamma_cm-1": [35, 66, 76, 82, 94, 107, 112, 128, 132, 144, 166, 168, 174, 179, 186, 196, 197, 222, 225, 234, 235, 235, 243, 250, 252, 256, 259, 264, 272, 283, 291, 291, 293, 300, 306, 323, 324, 327, 334, 335, 336, 338, 349, 355, 375, 381, 384, 397, 406, 408, 428, 442, 458, 461, 477, 478, 483, 484, 486, 503, 507, 535, 538, 551, 552, 559, 562, 563, 563, 574, 575, 583, 584, 599, 604, 607, 615, 621, 677, 681, 695, 703, 720, 733, 756, 769, 780], "highest_longitudinal_frequency_at_gamma_cm-1": 781, "frequencies_at_zone_boundary_cm-1": {"q = (1, 0, 1/2)": [2, 61, 86, 88, 88, 95, 104, 105, 107, 109, 144, 153, 157, 158, 178, 192, 198, 204, 213, 215, 231, 244, 245, 246, 248, 255, 256, 257, 262, 263, 267, 268, 271, 278, 278, 282, 286, 303, 306, 309, 314, 314, 338, 346, 347, 357, 366, 371, 373, 390, 408, 418, 429, 429, 430, 433, 460, 460, 469, 475, 483, 494, 495, 499, 502, 505, 508, 514, 520, 522, 524, 532, 554, 562, 566, 578, 579, 580, 587, 622, 692, 698, 699, 719, 740, 744, 746, 754, 762, 767], "q = (1, 0, 0)": [5, 62, 86, 86, 89, 97, 104, 105, 107, 109, 116, 123, 173, 189, 201, 204, 205, 209, 215, 222, 227, 231, 235, 238, 242, 254, 255, 255, 255, 258, 263, 263, 267, 271, 282, 282, 300, 302, 303, 306, 309, 327, 343, 350, 357, 360, 365, 370, 371, 386, 404, 419, 421, 429, 429, 438, 460, 462, 468, 475, 484, 493, 496, 500, 502, 504, 508, 514, 519, 522, 524, 533, 555, 562, 566, 577, 578, 580, 587, 622, 693, 697, 698, 720, 740, 743, 747, 754, 762, 767], "q = (0, 0, 1/2)": [29, 43, 43, 45, 56, 81, 90, 94, 101, 109, 112, 129, 139, 148, 169, 174, 181, 194, 201, 209, 213, 226, 233, 238, 240, 241, 245, 258, 260, 260, 267, 281, 288, 290, 290, 293, 298, 298, 307, 327, 328, 330, 331, 336, 351, 354, 367, 380, 386, 400, 407, 416, 419, 439, 462, 463, 477, 478, 483, 483, 484, 504, 507, 526, 538, 551, 552, 558, 561, 563, 563, 574, 575, 584, 584, 599, 603, 607, 613, 621, 674, 678, 693, 697, 719, 731, 735, 753, 777, 777], "q = (1/2, 1/2, 1/2)": [110, 116, 120, 126, 130, 132, 138, 140, 144, 146, 150, 158, 160, 165, 170, 175, 182, 190, 195, 197, 206, 229, 231, 239, 241, 242, 245, 248, 250, 251, 258, 273, 277, 282, 292, 296, 300, 303, 304, 310, 317, 321, 333, 354, 360, 362, 364, 370, 383, 392, 408, 413, 416, 421, 444, 452, 458, 459, 469, 471, 477, 486, 488, 492, 496, 497, 506, 507, 538, 541, 547, 563, 565, 607, 615, 627, 638, 639, 648, 654, 659, 663, 693, 695, 724, 735, 762, 767, 771, 774], "q = (1/2, 1/2, 0)": [111, 117, 124, 125, 127, 129, 130, 139, 144, 150, 151, 155, 160, 165, 168, 176, 182, 187, 188, 210, 215, 225, 231, 240, 243, 244, 247, 252, 254, 261, 262, 267, 267, 283, 284, 291, 298, 300, 302, 306, 315, 326, 339, 353, 360, 365, 366, 370, 384, 392, 410, 412, 415, 420, 439, 453, 458, 460, 470, 472, 477, 484, 486, 493, 495, 496, 508, 515, 536, 538, 541, 563, 570, 607, 615, 627, 638, 641, 646, 648, 667, 676, 678, 691, 734, 744, 752, 755, 776, 779]}, "dispersion_cm-1": {"(ζ, 0, 0)": {"ζ = 0": [0, 0, 0, 35, 76, 80, 82, 94, 112, 119, 128, 132, 144, 166, 168, 174, 179, 186, 197, 215, 222, 225, 235, 235, 236, 250, 252, 256, 258, 264, 272, 283, 290, 291, 293, 299, 305, 307, 323, 327, 334, 334, 335, 336, 349, 355, 375, 381, 384, 397, 405, 408, 414, 428, 449, 459, 461, 477, 478, 483, 484, 489, 505, 535, 535, 551, 552, 554, 559, 562, 563, 567, 574, 575, 583, 599, 604, 605, 607, 615, 677, 681, 695, 703, 720, 733, 756, 769, 777, 780], "ζ = 1/2*": [64, 71, 85, 93, 103, 110, 126, 131, 137, 138, 142, 156, 172, 176, 180, 181, 192, 198, 199, 199, 208, 212, 226, 235, 242, 242, 247, 249, 260, 268, 272, 274, 276, 283, 283, 293, 302, 304, 306, 320, 328, 338, 344, 349, 350, 359, 374, 378, 384, 394, 404, 414, 417, 426, 431, 440, 454, 456, 470, 472, 479, 491, 493, 499, 506, 521, 525, 533, 545, 557, 561, 562, 570, 573, 575, 581, 585, 607, 639, 656, 672, 683, 696, 705, 724, 739, 756, 763, 764, 787], "ζ = 1": [5, 62, 86, 86, 89, 97, 104, 105, 107, 109, 116, 123, 173, 189, 201, 204, 205, 209, 215, 222, 227, 231, 235, 238, 242, 254, 255, 255, 255, 258, 263, 263, 267, 271, 282, 282, 300, 302, 303, 306, 309, 327, 343, 350, 357, 360, 365, 370, 371, 386, 404, 419, 421, 429, 429, 438, 460, 462, 468, 475, 484, 493, 496, 500, 502, 504, 508, 514, 519, 522, 524, 533, 555, 562, 566, 577, 578, 580, 587, 622, 693, 697, 698, 720, 740, 743, 747, 754, 762, 767]}, "(0, ζ, 0)": {"ζ = 0": [0, 0, 0, 66, 71, 76, 82, 107, 109, 117, 128, 132, 144, 166, 168, 179, 186, 194, 196, 207, 222, 231, 234, 235, 243, 249, 250, 252, 256, 259, 272, 283, 291, 291, 292, 300, 306, 322, 324, 327, 334, 335, 336, 338, 349, 355, 375, 376, 381, 384, 397, 406, 408, 428, 442, 458, 477, 478, 481, 484, 486, 489, 503, 507, 535, 538, 551, 559, 560, 562, 563, 565, 574, 583, 584, 599, 604, 607, 615, 621, 677, 681, 695, 703, 720, 733, 754, 756, 769, 780], "ζ = 1/2*": [67, 85, 87, 92, 109, 117, 121, 129, 132, 135, 142, 146, 151, 182, 184, 185, 194, 198, 207, 211, 218, 234, 239, 240, 243, 250, 254, 254, 258, 259, 261, 265, 270, 285, 288, 290, 297, 301, 314, 317, 319, 323, 333, 347, 359, 360, 370, 380, 385, 392, 400, 403, 412, 416, 449, 450, 459, 460, 463, 474, 481, 485, 490, 498, 503, 512, 514, 530, 536, 545, 545, 551, 555, 570, 583, 597, 621, 623, 633, 638, 671, 671, 697, 716, 730, 738, 757, 763, 764, 780], "ζ = 1": [5, 62, 86, 86, 89, 97, 104, 105, 107, 109, 116, 123, 173, 189, 201, 204, 205, 209, 215, 222, 227, 231, 235, 238, 242, 254, 255, 255, 255, 258, 263, 263, 267, 271, 282, 282, 300, 302, 303, 306, 309, 327, 343, 350, 357, 360, 365, 370, 371, 386, 404, 419, 421, 429, 429, 438, 460, 462, 468, 475, 484, 493, 496, 500, 502, 504, 508, 514, 519, 522, 524, 533, 555, 562, 566, 577, 578, 580, 587, 622, 693, 697, 698, 720, 740, 743, 747, 754, 762, 767]}, "(0, 0, ζ)": {"ζ = 0": [0, 0, 0, 35, 66, 76, 82, 94, 107, 112, 128, 132, 150, 166, 168, 174, 179, 186, 196, 197, 222, 225, 234, 235, 235, 243, 250, 256, 259, 259, 264, 272, 283, 291, 291, 293, 300, 306, 323, 324, 327, 334, 335, 336, 338, 350, 375, 381, 384, 397, 405, 408, 428, 442, 458, 461, 477, 478, 483, 483, 486, 503, 507, 527, 538, 551, 552, 558, 561, 563, 563, 574, 575, 582, 584, 599, 604, 607, 615, 621, 673, 677, 694, 702, 718, 722, 740, 757, 771, 781], "ζ = 1/4*": [21, 23, 36, 46, 60, 68, 81, 98, 108, 112, 128, 134, 135, 156, 160, 171, 192, 195, 197, 199, 223, 226, 232, 233, 237, 237, 244, 258, 263, 266, 269, 274, 282, 287, 289, 293, 299, 306, 313, 325, 326, 333, 334, 337, 346, 350, 372, 380, 385, 398, 408, 409, 425, 440, 460, 461, 477, 478, 483, 483, 485, 503, 507, 527, 538, 551, 552, 558, 561, 563, 563, 574, 575, 583, 584, 599, 603, 607, 614, 621, 674, 678, 693, 699, 719, 726, 739, 755, 773, 780], "ζ = 1/2": [29, 43, 43, 45, 56, 81, 90, 94, 101, 109, 112, 129, 139, 148, 169, 174, 181, 194, 201, 209, 213, 226, 233, 238, 240, 241, 245, 258, 260, 260, 267, 281, 288, 290, 290, 293, 298, 298, 307, 327, 328, 330, 331, 336, 351, 354, 367, 380, 386, 400, 407, 416, 419, 439, 462, 463, 477, 478, 483, 483, 484, 504, 507, 526, 538, 551, 552, 558, 561, 563, 563, 574, 575, 584, 584, 599, 603, 607, 613, 621, 674, 678, 693, 697, 719, 731, 735, 753, 777, 777]}}, "density_of_states": {"bin_width_cm-1": 40, "percent_of_modes": [0, 1, 6, 6, 7, 7, 9, 8, 5, 5, 5, 6, 7, 5, 5, 4, 2, 3, 4, 3]}, "mean_frequency_cm-1": 383, "mean_frequency_by_element_cm-1": {"Ti": 283, "Sn": 209, "O": 455}, "debye_temperature_of_the_mean_frequency_K": 735, "widest_gap_cm-1": 0, "zero_point_energy_meV_per_atom": 71.2, "vibrational_free_energy_meV_per_atom": {"50 K": 71, "100 K": 70, "200 K": 63, "298 K": 48, "600 K": -30, "1000 K": -190}, "vibrational_entropy_J_per_K_mol_atoms": {"50 K": 0.8, "100 K": 3.5, "200 K": 10.7, "298 K": 17.2, "600 K": 32.0, "1000 K": 44.0}, "isochoric_heat_capacity_J_per_K_mol_atoms": {"50 K": 2.0, "100 K": 6.6, "200 K": 14.2, "298 K": 18.5, "600 K": 22.9, "1000 K": 24.2}, "isochoric_specific_heat_at_298_K_J_per_g_K": 0.454, "mean_on_site_force_constant_N_per_m": {"Ti": 285, "Sn": 414, "O": 224}, "rms_displacement_along_one_axis_at_298_K_Å": null, "rms_displacement_along_one_axis_at_0_K_Å": null, "rms_displacement_by_axis_at_298_K_Å": null}, "ground_state": {"method": "r²SCAN", "program": "dft", "energy_above_hull_meV_per_atom": 32, "magnetic_order": "none"}, "notes_on_the_results": {"notes": ["For the interpolation, each force constant, apart from the dipoles' part, which is summed by Ewald's method, is shared among its pair's periodic images, with weights that fall as the seventh power of their distance, and the shares are then adjusted to meet Born and Huang's conditions of rotational invariance and zero stress. That leaves the modes at the superlattice's own wavevectors as they were calculated.", "The mode of 2 cm⁻¹ at q = (1, 0, 1/2) is within the calculation's noise of zero, and so might be imaginary.", "The zone's boundary is listed only where a wave doubles the cell. The softest mode there has 82% of its kinetic energy on Ti and 17% on Sn, and moves the atoms mostly along b. Ti moves furthest.", "The spectrum has no gap wider than 6 cm⁻¹.", "A mode at Γ or on the zone's boundary is too soft, beside the calculation's noise, to be sure of its frequency or that it's real, so the displacements are unsettled and may be far off, and the sums at 50 to 200 K are less sure than the rest.", "The dispersion's lines are in the reciprocal axes of the conventional cell, and run from Γ up to the wave that doubles the primitive cell. A point with * is interpolated, which is least sure for the lowest branches, and can make a real mode imaginary, or an imaginary one real. At ζ = 0 the longitudinal modes have their shift for that direction. On a superlattice under 10 Å across, a low mode with * can be off by half or more, as one was in our test of HfVGe."]}, "run_times": {"this_property": ["r²SCAN single point, 110 runs: from 66 s (30 atoms, 120 k-points) to 18 min (60 atoms, 60 k-points) on 4 vCPUs, summing to 7.1 h.", "r²SCAN single point, 106 runs: from 23 s (30 atoms, 120 k-points) to 4.7 min (60 atoms, 60 k-points) on 16 vCPUs, summing to 2.2 h.", "r²SCAN single point, 25 runs: from 4 s (30 atoms, 120 k-points) to 5 s (60 atoms, 60 k-points) on one H100 GPU, summing to 1.8 min.", "r²SCAN DFPT permittivity and Born charges with their ground state (30 atoms, 50 k-points, further k-points of its own for the field's response): 40 s on 16 vCPUs (AMD EPYC).", "phonopy, phonon spectrum and thermal properties from given force constants (30 atoms): 6 s on 4 vCPUs (AMD EPYC).", "phonopy, phonon spectrum and thermal properties from given force constants (30 atoms): 67 s on 1 vCPU (Intel Xeon).", "phonopy, phonon density of states from given force constants (30 atoms): 13 s on 1 vCPU (Intel Xeon).", "phonopy, phonon dispersion from given force constants (30 atoms): 2 s on 1 vCPU (Intel Xeon).", "Together these used 64 vCPU-hours and 1.8 min of an H100."]}}